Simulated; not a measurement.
{"formula": "AgIn2", "space_group": "I4_1/amd", "property": "relaxed structure and formation energy", "method": {"name": "r²SCAN", "program": "our DFT code", "known_error": "On alloys and other crystals with few anions or none in our tests, it missed measured formation enthalpies by 0.05 eV per atom and volumes by 1.5% on average. Its competing phases and elements may have used any of our builds. Put on one zero, their energies agreed within 0.13 meV per atom in nine of ten, but about one magnetic run in fifty ended in another state."}, "notes": ["A learned potential took the relaxation's first steps, and DFT finished it. No distortion of lower symmetry was looked for, except any that an order of spins or orbitals brings, so the crystal may be unstable against one.", "The hull is built from a list of measured and predicted phases of these elements, in the same method. Most of those were relaxed by a learned potential and then loosely by DFT, which in a few left the potential's cell as it was.", "In our tests the cohesive energies of 22 transition metals missed by 0.4 eV per atom on average, and a compound carries its elements' errors in proportion.", "The states at the Fermi level are averaged over about 0.1 eV.", "The formation energy is relative to fcc Ag and tetragonal In."], "caution": "Some of these results are doubtful; see the notes after them.", "structure": {"origin_choice": 2, "cell": {"a": 3.192, "c": 26.499}, "sites": [["Ag", "4a", 0, 0.75, 0.125], ["In", "8e", 0, 0.25, 0.3007]], "relaxed_in": "r²SCAN", "before_relaxation": {"source": "a calculated one from the Alexandria database", "space_group": "I4_1/amd", "origin_choice": 2, "cell": {"a": 3.234, "c": 26.825}, "sites": [["Ag", "4a", 0, 0.75, 0.125], ["In", "8e", 0, 0.25, 0.3008]]}}, "values": {"formation_energy_eV_per_atom": -0.023, "energy_above_hull_meV_per_atom": 43, "cohesive_energy_eV_per_atom": 2.58, "band_gap_eV": 0.0, "states_at_fermi_level_per_eV_per_atom": 0.37, "unenhanced_sommerfeld_coefficient_mJ_per_K2_per_mol_of_atoms": 0.87, "density_g_per_cm3": 8.3, "volume_Å3_per_atom": 22.5, "magnetic_order": "none", "dimensions_of_bonding": 3, "is_polar": false, "nearest_neighbours_Å": {"Ag–In": 2.99}, "neighbours": {"Ag": "8 In at 2.99 Å and 4 Ag at 3.19 Å [cuboctahedron]", "In": "4 Ag at 2.99 Å and 6 In (2 at 3.13 and 4 at 3.19 Å)"}, "lowest_mixture_of_other_formulas": [{"formula": "AgIn3", "space_group": "Pm-3m", "share_of_atoms": 0.754, "formation_energy_eV_per_atom": -0.043, "structure_is_by_analogy": true}, {"formula": "Ag10In7", "space_group": "C2/m", "share_of_atoms": 0.246, "formation_energy_eV_per_atom": -0.057, "structure_is_by_analogy": true}], "energy_above_that_mixture_meV_per_atom": 23}, "measured": ["Measured on AgIn2 (C16, I4/mcm): band gap 0 eV (a metal, no gap).", "Measured on In2Ag (I4/mcm): volume 22.17 Å³/atom (diffraction)."], "repeats": [{"of": "relaxation and ground state", "report": ["VASP relaxed AgIn₂ again in r²SCAN, from our DFT code's structure but with its own starting spins, with VASP's own PAW files and energies of the elements. Our DFT code's values are in brackets.", "It has space group I4_1/amd, with a = 3.189 Å (3.192 Å), c = 26.546 Å (26.499 Å), and no atom shifted by more than 0.005 Å within the cell.", "Formation energy: −0.024 eV per atom (−0.023).", "Volume: 22.49 Å³ per atom (22.50).", "Gap: 0.00 eV (0.00)."], "run_times": {"this_calculation": ["The learned potential PET-OMat, finite-difference Hessian to precondition DFT's relaxation, 2 runs (6 atoms): 9 to 12 s each on 4 vCPUs (AMD EPYC)."]}}], "notes_on_the_results": {"notes": ["The crystal lies 43 meV per atom above another structure of this formula, one built by analogy with a form of AuIn₂, in space group Fm-3m. That structure has a formation energy of −0.066 eV per atom and 24.2 Å³ per atom, and is listed with 3 atoms in its primitive cell. On its own mesh of k-points, that structure's gap is zero in r²SCAN.", "Another structure of this formula, a measured one (COD 1509415) in space group I4/mcm, lies 24 meV per atom below the crystal.", "No lower state came from starting with parallel spins."]}, "run_times": {"relaxation_and_ground_state": ["The learned potential PET-MAD, first guess at the structure, which DFT may not use (6 atoms): 13 s on 4 vCPUs (AMD EPYC).", "Our DFT code, r²SCAN single point, 5 runs (6 atoms): from 7 s (256 k-points, light settings) to 14 s (648 k-points) on 4 vCPUs (Intel Xeon), summing to 55 s.", "Our DFT code, r²SCAN relaxation (6 atoms, 256 k-points, 5 steps): 14 s on 4 vCPUs (Intel Xeon).", "Our DFT code, r²SCAN single point with band energies (6 atoms, 324 k-points, bands at 198 k-points): 29 s on 4 vCPUs (Intel Xeon).", "Together these used 7.4 vCPU-minutes."]}}